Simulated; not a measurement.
{"formula": "ErCr4Al8", "space_group": "I4/mmm", "property": "electric field gradients and quadrupole couplings", "method": {"name": "r²SCAN", "program": "our DFT code", "known_error": "In our tests on 74 crystals, none a known magnet or with a U, 83 quadrupole couplings lay typically 10% from the measured ones, but small ones can be far off, and in four salts with nearly degenerate d orbitals Fe's Mössbauer splittings were mostly 1.6 to 3 times too large."}, "notes": ["The gradients are for atoms at rest. Vzz is the tensor's principal value of largest size. A coupling is the size of eQVzz/h, for the isotope's tabulated quadrupole moment Q (Stone, IAEA, INDC(NDS)-0833, 2021). A site's number counts its element's sites in the structure's order.", "The gradients are those of the magnetic state, whose order, uneven filling of the orbitals or slight distortion can give a site a gradient or an asymmetry that the structure's symmetry forbids. Where it makes a site's atoms differ, the largest is given. An NQR line leaves out the hyperfine field of that order, which would split it.", "In our tests on five metals of lanthanides with 4f in the core, each relaxed in both codes, our DFT code's and VASP's gradients at atoms other than the lanthanide and Pt differed by up to a quarter, and small ones and their asymmetries by more.", "Any hyperfine field from the 4f moments of Er is left out.", "The remaining notes are on the crystal's structure and ground state.", "Er is calculated as trivalent, with its 4f electrons held in the core, so their moment and levels are left out. Its PAW file is pslibrary's, regenerated with an added f projector that was set by agreement with VASP.", "r²SCAN can give a metal moments that are too large, or that the real one lacks, and can choose the wrong order."], "caution": "Some of these results are doubtful; see the notes after them.", "values": {"sites": {"Er": {"Vzz_1e21_V_per_m2": null}, "Cr": {"Vzz_1e21_V_per_m2": -3.25, "asymmetry": 0.17, "isotope": "53Cr", "quadrupole_coupling_size_MHz": 11.8, "highest_NQR_line_MHz": 5.92}, "Al1": {"Vzz_1e21_V_per_m2": 1.88, "asymmetry": 0.63, "Vzz_axis": "along c", "isotope": "27Al", "quadrupole_coupling_size_MHz": 6.65, "highest_NQR_line_MHz": 1.87}, "Al2": {"Vzz_1e21_V_per_m2": 2.84, "asymmetry": 0.75, "Vzz_axis": "at right angles to c", "isotope": "27Al", "quadrupole_coupling_size_MHz": 10.1, "highest_NQR_line_MHz": 2.78}}}, "structure": {"cell": {"a": 8.986, "c": 5.182}, "sites": [["Er", "2a", 0, 0, 0], ["Cr", "8f", 0.25, 0.25, 0.25], ["Al", "8i", 0.3481, 0, 0], ["Al", "8j", 0.2752, 0.5, 0]], "relaxed_in": "r²SCAN", "starting_structure": "a calculated one from the Materials Project"}, "ground_state": {"method": "r²SCAN", "program": "our DFT code", "energy_above_hull_meV_per_atom": 0, "magnetic_order_without_4f_moments": "antiferromagnetic"}, "notes_on_the_results": {"notes": ["In 10²¹ V/m², Vzz comes out as +10.2 (asymmetry 0.00) at Er. That isn't given as a value, since the 4f electrons are frozen as a round shell, which leaves out their own gradient.", "By Löwdin's projections, Al1's p orbital along the axis of Vzz holds 0.66 electrons, and the two across it 0.81 each on average; Al2's p orbital along the axis of Vzz holds 0.67 electrons, and the two across it 0.84 each on average. These counts move charge from anions to cations, so they compare only between sites with like neighbours, and to about 0.03 electron. In our tests an imbalance of under 0.2 electron followed the gradient poorly.", "At Cr, a coarser mesh of k-points may change the gradient by up to a quarter, or by 0.04 × 10²¹ V/m² where it is small."]}, "run_times": {"this_property": ["Our DFT code, r²SCAN single point with electric field gradients, 2 runs (26 atoms, spin-polarised): 20 s (128 k-points) and 25 s (250 k-points) on 16 vCPUs (AMD EPYC).", "Our DFT code, r²SCAN single point (26 atoms, 250 k-points, spin-polarised): 29 s on 16 vCPUs (AMD EPYC).", "Together these used 20 vCPU-minutes."]}}